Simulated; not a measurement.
{"formula": "Th7Fe3", "space_group": "P6_3mc", "property": "Bader charges", "method": {"name": "r²SCAN, with Bader's analysis of the density", "program": "our DFT code", "known_error": "In our tests on over 100 crystals, our DFT code's and VASP's mean charges of an element differed by 0.01 e in the median, and by about 0.3 e at most, in perchlorates, where our DFT code's match a calculation with all the electrons."}, "notes": ["Sites are numbered by element in the order of the structure's list, and are given only where an element's atoms differ by 0.05 e or more.", "A Bader charge is not an oxidation state: in a salt it's usually smaller, and in an alloy it also counts how the atoms share the space.", "Our own script averages the atoms' charges, and gives any maximum of the density on a bond between two like atoms of a non-metal or metalloid to those atoms.", "Electrons between the atoms, as in an electride, count as an atom's unless the density has a maximum there.", "The values leave out spin–orbit coupling.", "The remaining notes are on the crystal's structure and ground state.", "r²SCAN puts the magnetic metals Cr, Fe and Co too low in energy beside many of their compounds, so one that has been made can seem unstable, most of all where that element is among its competing phases.", "r²SCAN can give a metal moments that are too large, or that the real one lacks, and can choose the wrong order."], "values": {"mean_charges_e": {"Th": 0.6, "Fe": -1.41}, "charges_of_unlike_sites_e": {"Th1": 0.63, "Th2": 0.69, "Th3": 0.51}, "mean_basin_volumes_Å3": {"Th": 27.7, "Fe": 19.7}}, "structure": {"cell": {"a": 9.642, "c": 6.283}, "sites": [["Th", "2b", "1/3", "2/3", 0], ["Th", "6c", 0.1241, 0.8759, 0.2275], ["Th", "6c", 0.4581, 0.5419, 0.5262], ["Fe", "6c", 0.1828, 0.8172, 0.765]], "relaxed_in": "r²SCAN", "starting_structure": "a calculated one from the Materials Project"}, "ground_state": {"method": "r²SCAN", "program": "our DFT code", "energy_above_hull_meV_per_atom": 73, "magnetic_order": "antiferromagnetic"}, "run_times": {"this_property": ["Our DFT code, r²SCAN single point with Bader charges (20 atoms, 200 k-points, spin-polarised): 2.8 min on 16 vCPUs (AMD EPYC)."]}}